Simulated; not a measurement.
{"formula": "MnCl2", "space_group": "R-3m", "property": "the formation energy and the cohesive energy", "method": {"name": "the RPA on formation and cohesion, starting from the crystal as relaxed in r²SCAN+U+rVV10 (U = 1.7 eV on Mn)", "program": "VASP 6.6.1", "as_run": ["VASP calculated the energy by the RPA, with exact exchange, on r²SCAN's orbitals, for the structure that r²SCAN+U+rVV10 relaxed, and moved no atom."], "by_quantity": ["formation energy: RPA; from α-Mn and Cl₂ molecules", "cohesive energy: RPA"], "in_general": "Exact exchange plus correlation in the random-phase approximation (RPA), on r²SCAN's orbitals, for the relaxed crystal, its elements and most free atoms, without vibrations. It takes metals and magnets. In our tests it missed 41 measured formation enthalpies by 0.05 eV per atom on average, and r²SCAN by 0.07. Twelve light insulators' cohesive energies were 0.1 to 0.4 eV per atom below the measurements in Goldzak et al. (2022). VASP gives the exchange and correlation energies. In a second check, our DFT code repeats them for the crystal and most elements, but no free atom. Our own scripts combine and extrapolate runs with several cutoffs, k-meshes, boxes and frozen cores.", "caveats": ["In our tests on six magnetic compounds with O, S or F and no f element, VASP's RPA missed the measured formation enthalpies by 0.05 eV per atom on average (r²SCAN by 0.08), and bound NiO 0.12 too weakly.", "The error is judged from the changes with the k-mesh and from tests against a second program. The cohesive energy's error also has an allowance for the free atoms, which is largest, and partly a guess, for an open d shell. Both errors leave out the RPA's own error.", "The RPA's orbitals, r²SCAN's and not PBEsol's, were chosen here partly because they matched measured energies and volumes slightly better, in tests that may have included this crystal."]}, "notes": ["In our tests on six magnetic compounds with O, S or F and no f element, VASP's RPA missed the measured formation enthalpies by 0.05 eV per atom on average (r²SCAN by 0.08), and bound NiO 0.12 too weakly. Our DFT code's RPA bound NiO and MnO 0.03 and 0.09 more weakly than VASP's did, so a formation energy's error allows 0.03 eV for each μB.", "The error is judged from the changes with the k-mesh and from tests against a second program. The cohesive energy's error also has an allowance for the free atoms, which is largest, and partly a guess, for an open d shell. Both errors leave out the RPA's own error. The calculations went as far as 108 k-points for MnCl₂, with reduced cutoffs on the finest mesh."], "structure": {"cell": {"a": 3.692, "c": 17.426}, "sites": [["Mn", "3a", 0, 0, 0], ["Cl", "6c", 0, 0, 0.2536]], "relaxed_in": "r²SCAN+U+rVV10 (U = 1.7 eV on Mn)", "starting_structure": "a calculated one from the Alexandria database"}, "values": {"formation_energy_by_the_RPA_in_eV_per_atom": "-1.66 (from α-Mn and Cl₂ molecules)", "cohesive_energy_by_the_RPA_in_eV_per_atom": 3.26}, "notes_on_the_results": {"notes": ["VASP calculated the energy by the RPA, with exact exchange, on r²SCAN's orbitals, for the structure that r²SCAN+U+rVV10 relaxed, and moved no atom.", "Formation energy by the RPA: −1.66 ± 0.06 eV per atom, from α-Mn (space group I-43m) and Cl₂ molecules, whose energies were found beforehand. That form of Mn is over our size limit for this set-up of the RPA, so its energy is taken as that of antiferromagnetic γ-Mn (space group I4/mmm), less the 64 meV per atom by which PBE puts that above it. r²SCAN makes the moments of metallic Mn too large, so the magnetic part of its energy is the RPA's on PBEsol's orbitals, which in VASP lowers the metal's energy by 0.03 eV for each Mn atom. Solid Mn is as PBE relaxed it.", "r²SCAN+U+rVV10 itself gives a formation energy of −1.635 eV per atom, from Mn's fitted energy and Cl₂'s fitted energy.", "Cohesive energy by the RPA: 3.26 ± 0.08 eV per atom, from free atoms, without zero-point motion. For comparison, it gives 2.46 for α-Mn and 1.16 for Cl₂ molecules, in eV per atom.", "On the same structure as the RPA, exact exchange alone gives 2.2 eV per atom.", "MnCl₂ was run with spin, in the magnetic order that it was relaxed in, and r²SCAN's orbitals give it up to 4.4 μB on an atom."], "on_the_method": {"uncertainty_of_the_calculation": {"formation energy": "0.06 eV per atom", "cohesive energy": "0.08 eV per atom"}}}, "run_times": {"this_calculation": ["Choice of k-meshes: 1 s on 4 vCPUs (AMD EPYC).", "VASP, r²SCAN ground state, 2 runs (6 atoms, spin-polarised): 28 s (3×3×3 k-mesh) and 4.0 min (864 k-points) on 16 vCPUs (Intel Xeon).", "VASP, RPA@r²SCAN total energy with its ground state (6 atoms, 3×3×3 k-mesh, 460 eV cutoff, all bands, 307 eV response cutoff, spin-polarised): 2.7 h on 32 vCPUs (AMD EPYC).", "VASP, RPA@r²SCAN total energy at reduced cutoffs with its ground state, 3 runs (6 atoms, 380 eV cutoff, bands to 173 eV, 118 eV response cutoff, spin-polarised): from 5.9 min (3×3×3 k-mesh) to 40 min (108 k-points) on 32 vCPUs, summing to 53 min.", "Together these used 117 vCPU-hours."]}}